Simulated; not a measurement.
{"formula": "BaAl2Si2", "space_group": "I4/mmm", "property": "surface energy and work function", "of": {"face": "(1 0 3)", "termination": "Al, with Si at 0.52 Å beneath it as cut"}, "method": {"name": "r²SCAN on a slab", "program": "dft", "known_error": "In our r²SCAN tests, work functions were 0.2 eV too low on average and up to 0.7 (37 faces of 16 crystals), and five elements' mean surface energies within 21% of measurement; compounds' are untested."}, "notes": ["The surface stress is rough: in our test on one face of a metal, it went from 0.8 to 1.9 N/m with the mesh and the thickness.", "The cut breaks 10.6 Ba–Si (3.48 Å), 5.3 Al–Al (2.93 Å), 5.3 Al–Si (2.54 Å) and 2.6 Ba–Ba (4.15 Å) bonds per nm², for the two new faces together.", "The slab is bare and stoichiometric. A learned potential (PET-OMat) chose its cut and starting positions, from which r²SCAN relaxed it. A reconstruction may have been missed, and no other thickness was tried.", "The remaining notes are on the crystal's structure and ground state.", "A real form can lie above another if it is made at high pressure or temperature. DFT can also misrank two forms, as r²SCAN puts rutile above anatase, and hcp Co above bcc."], "structure": {"cell": {"a": 4.15, "c": 13.359}, "sites": [["Ba", "2a", 0, 0, 0], ["Al", "4d", 0, 0.5, 0.25], ["Si", "4e", 0, 0, 0.3596]], "relaxed_in": "r²SCAN", "starting_structure": "a calculated one from the Materials Project", "slab": {"atoms": 25, "thickness_A": 15.2, "surface_cell": {"a": 4.15, "b": 9.36, "gamma": 102.8}}}, "values": {"surface_energy_J_per_m2": 0.61, "work_function_eV": 3.75, "tensile_surface_stress_averaged_over_directions_N_per_m": 0.9, "outer_atoms_move_out_from_slab_middle_A": {"Al": -0.1}}, "ground_state": {"method": "r²SCAN", "program": "dft", "energy_above_hull_meV_per_atom": 12, "magnetic_order": "none"}, "notes_on_the_results": {"notes": ["The remaining notes are on the crystal's structure and ground state.", "The crystal lies 12 meV per atom above another structure of this formula, a measured one (COD 4308097) in space group Pnma."]}, "run_times": {"this_property": ["The learned potential PET-OMat, first guess at the structure, which DFT may not use (5 atoms): 9 s on 4 vCPUs (AMD EPYC).", "The learned potential PET-OMat, screening and relaxations of candidate slabs, 3 runs (at most 112 atoms): from 39 s (1 face) to 4.5 min (12 faces) on 16 vCPUs (AMD EPYC), summing to 6.0 min.", "r²SCAN relaxation in a fixed cell, 4 runs (cell with vacuum): from 13 s (20 atoms, 49 k-points, 4 steps) to 38 s (40 atoms, 25 k-points, 5 steps) on 16 vCPUs (AMD EPYC), summing to 1.7 min.", "r²SCAN single point, 6 runs: from 10 s (20 atoms, 100 k-points, cell with vacuum) to 50 s (40 atoms, 56 k-points, cell with vacuum) on 16 vCPUs (AMD EPYC), summing to 2.4 min.", "r²SCAN single point, 2 runs (5 atoms): 65 s (1,848 k-points) and 69 s (1,904 k-points) on 4 vCPUs (AMD EPYC).", "Together these used 2.8 vCPU-hours.", "These runs were for 4 cuts of its faces together."]}}